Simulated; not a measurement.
{"formula": "ScAu4ZnAl2", "space_group": "R-3m", "property": "orbital make-up of the electronic states", "method": {"name": "r²SCAN, with Löwdin's projections of the states", "program": "our DFT code", "known_error": "In our tests on 61 crystals, our DFT code and VASP agreed within 0.05 eV on a centre and 1 point on a share nine times in ten, but another choice of orbitals often changes a share by 10 to 60% of itself, and typically moves a centre by 0.1 eV, or by 0.3 for an early metal's d and 0.7 for a metal's p."}, "notes": ["Our DFT code projects the states on free atoms' orbitals, made orthogonal by Löwdin's method, and our own script averages over energy, so counts and shares are approximate.", "A shell's centre is the mean energy of the middle 80% of its filled states, over all its element's atoms, and its marks are the means around their 10% and 90% points. Its count includes its share of the bonds, so a formally empty shell has one too.", "In our tests against measurement (in arXiv:1505.05245 and arXiv:2007.11150), r²SCAN put the d states of Zn and Cd 1.6 to 3.2 eV too high.", "Energies are from the Fermi level, and states are counted down to −12 eV, or −17 for Sc 3d, Zn 3d and Al 3p. A shell may have gaps between its marks, so its centre is a mean and needn't be a level. Weight in a distant band can pull a mark far out, and the centre too.", "Densities of states are of both spins, and are converged to about 5%, except beside narrow peaks and in dips. Those at the Fermi level are averaged over about 0.1 eV, so beside a steep edge they take in its tail.", "The rest of the states lies in shells that aren't named, such as most elements' outer s, or in no orbital, as between the atoms. Most metals' empty p shells aren't projected on, so their neighbours' counts and shares take in part of that weight.", "The d shell of Sc is wide enough to take in part of the neighbours' states, so its weight in the filled states and at the Fermi level can be too high.", "These states are calculated without spin–orbit coupling, which would split Au 5d."], "values": {"filled_shells": {"Sc 3d": {"electrons_per_atom": 1.9, "centre_eV": -2.33, "lower_mark_eV": -6.4, "upper_mark_eV": -0.2}, "Au 5d": {"electrons_per_atom": 9.6, "centre_eV": -5.42, "lower_mark_eV": -7.0, "upper_mark_eV": -3.9}, "Zn 3d": {"electrons_per_atom": 10.0, "centre_eV": -8.04, "lower_mark_eV": -8.4, "upper_mark_eV": -6.6}, "Al 3p": {"electrons_per_atom": 2.7, "centre_eV": -4.03, "lower_mark_eV": -7.9, "upper_mark_eV": -0.7}}, "states_at_the_fermi_level_per_eV_per_atom": 0.38, "mean_states_per_eV_per_atom_in_ranges_from_the_fermi_level": {"−1.5 to 0 eV": 0.34, "−0.3 to 0 eV": 0.37, "0 to 0.3 eV": 0.41, "0 to 1.5 eV": 0.33}, "shares_at_the_fermi_level_percent": {"Sc 3d": 33, "Al 3p": 29, "Au 5d": 11, "the rest": 27}, "states_at_the_fermi_level_per_eV_per_atom_of_its_element": {"Sc 3d": 1.01, "Au 5d": 0.085, "Zn 3d": 0.007, "Al 3p": 0.43}}, "structure": {"cell": {"a": 4.42, "c": 24.117}, "sites": [["Sc", "3a", 0, 0, 0], ["Au", "6c", 0, 0, 0.1291], ["Au", "6c", 0, 0, 0.3889], ["Zn", "3b", 0, 0, 0.5], ["Al", "6c", 0, 0, 0.2493]], "relaxed_in": "r²SCAN", "starting_structure": "a calculated one from the Alexandria database"}, "ground_state": {"method": "r²SCAN", "program": "our DFT code", "energy_above_hull_meV_per_atom": 86, "magnetic_order": "none"}, "notes_on_the_results": {"notes": ["Within 1.5 eV of the Fermi level the density of states, per eV and atom and averaged over about 0.1 eV, is highest (0.42) at +0.20 eV. Within 1.5 eV of the Fermi level it is lowest (0.25) at +0.70 eV."]}, "run_times": {"this_property": ["Our DFT code, r²SCAN single point with density of states (8 atoms, 9×9×9 k-mesh, 17×17×17 k-mesh for the density of states): 25 s on 16 vCPUs (AMD EPYC)."]}}